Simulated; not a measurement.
{"film": "hydrogenated amorphous silicon nitride (SiN:H) with 20% H", "guest": "Co", "charge": "0", "method": "Plane-wave PAW DFT in our DFT code, at Γ, in fixed periodic cells with one added atom of the guest. Many starts were proposed by a learned potential, and r²SCAN found every structure here, with a cutoff of 330 eV, coarse grids and a held total spin. Energies are single points at those structures, with a free spin and the program's search for lower electronic states, in r²SCAN, r²SCAN+rVV10 and PBEsol at 570 eV, and in HSE06 and DD-PBE0 at 510 eV. (The cutoffs are smooth, and the program's warnings quote their upper ends, 10% higher.) Another method may prefer another site, spin or path than r²SCAN's. DD-PBE0 is PBE0 with 1/ε∞ of exact exchange, here 0.28. A full shell with a wide gap was tested for a magnetic state only in r²SCAN. There is no spin–orbit coupling, and no thermal or zero-point term. A cell's highest filled and lowest empty Kohn–Sham levels are given where they lie at the guest, shifted for its images, which can put them outside the gap.", "cells": "The film is modelled by 5 periodic cells, with no surface, which were chosen from 12 for a low energy and a wide gap. Each was built from chosen groups, with no dangling bond, by Wooten, Winer and Weaire's bond switching on our own rough springs, at a chosen 2.5 g/cm³, so its chemistry is assumed, and a deposited film has more defects. The learned potential PET-MAD-S 1.6 then relaxed each, with or without a brief anneal, and kept whichever of 40 or more local disturbances lowered it, and r²SCAN+rVV10 relaxed it to zero stress. This record uses 4 of them. Once relaxed, the fourth has one twofold N.", "check_against_measurements": "This film and charge haven't been checked. In the method's main check, which it missed, singly charged ions' barriers in SiO₂ and As₂Se₃ were about a quarter too low. Six looser comparisons were from 56% too low to 31% too high, and four disputed or doubtful measurements were missed by factors of 2 to 9.", "known_errors": "Cells' barriers scatter by a median 21% of their mean. A missed chain leaves a barrier too high, and a missed site too low. Searched twice as hard from another seed, 11 barriers under 2.8 eV moved by a mean of 7% (37% at worst). Higher ones are usually too high: 11 moved by a mean of 12% (39% at worst), mostly downwards. The RPA, at r²SCAN's structures, differed from 113 full shells' barriers by a mean of 4%, and VASP's r²SCAN from 14 barriers by 1%. In cells four times as large, 9 barriers at charge +1 moved by a mean of 1.4%, and 3 other saddles weren't found again. Real films have rarer and deeper traps, and other defects, than a few small cells do.", "film_alone": {"atoms_in_a_cell": {"Si": 44, "N": 62, "H": 26}, "density_g_per_cm3": 2.55, "r²SCAN_permittivity_at_Γ_as_a_median_of_three_cells": {"static": 6.71, "optical": 3.53}, "gap_at_Γ_eV": {"r²SCAN": 4.3, "r²SCAN+rVV10": 4.19, "PBEsol": 3.71, "HSE06": 5.17, "DD-PBE0": 6.19}, "flaws_summed_over_these_cells": {"N with 4 bonds": 1, "N with 2 bonds": 1}}, "definitions": "A cell's barrier is the highest top on the lowest chain of hops found that takes the guest from its lowest site to a site at least 10 Å away, and counts from the lowest site. The search, in r²SCAN, pulled the guest from the low sites in many directions, ran elastic bands between some of them, converged the saddles that mattered, and relaxed to both sides of each. The other methods were run only at the first site and r²SCAN's one or two highest tops, so they can miss their own highest. It's that atom's own barrier, with no field and no other defect. The charge is the whole cell's, and the barrier has no correction for its images. The film's strain energy is that of its atoms as they stand, with the guest taken away, over the untouched film. Its lasting change compares the last site with the first, each emptied and relaxed. Two of the film's atoms count as bonded up to 0.33 Å over their covalent radii's sum, unless both are Si, Ge, B or P and they share two or more N, O or C neighbours. A bond is listed as broken or made only if their distance also changes by over 0.5 Å, and a metal's contacts with metals, Si or Ge aren't listed.", "this_charge's_mean_energy_over_the_stablest_at_mid-gap_eV": {"r²SCAN": 0.0, "HSE06": 0.0}, "methods_spread_percent_of_r²SCAN's": 5, "methods_agree_on_the_cells'_order": false, "rates": {"about": "log₁₀ of the rate a second of such a move, from each method's mean barrier, with an assumed prefactor of 10¹³ a second, no field, and the film and the charge unchanged. An error of 0.2 eV is 1.5 powers of ten at 400 °C.", "100 °C": {"r²SCAN": -22.3, "r²SCAN+rVV10": -22.4, "PBEsol": -23.5, "HSE06": -21.8, "DD-PBE0": -22.1, "r²SCAN's_slowest_and_fastest_cells": [-29.2, -15.5]}, "400 °C": {"r²SCAN": -6.5, "r²SCAN+rVV10": -6.6, "PBEsol": -7.2, "HSE06": -6.3, "DD-PBE0": -6.5, "r²SCAN's_slowest_and_fastest_cells": [-10.4, -2.8]}}, "by_cell": {"cell 2": {"search": "13 paths that a learned potential proposed, 172 pulls (12 of them drawing together atoms of the film that had lost a bond) and 5 bands met 133 sites and 44 converged saddles, in 8,826 force calls, of which the last 3,873 gained little or nothing.", "r²SCAN": {"lowest_site": {"film's_bonds_changed": {"broken": {"Si–N": 1}, "made": {"Si–N": 1}}, "guest's_Bader_charge_e": 0.34, "cell's_moment_μB": 1.0, "guest's_Hirshfeld_moment_μB": 1.13, "highest_filled_level": {"over_the_film's_valence_edge_eV": 1.1, "share_on_the_guest": 0.76}, "lowest_empty_level": {"over_the_film's_valence_edge_eV": 3.29, "share_on_the_guest": 0.72}, "film's_strain_energy_eV": 1.75}, "highest_top": {"distance_from_the_lowest_site_Å": 3.3, "film's_bonds_changed_since_then": {"broken": {"Si–N": 1}, "made": {"Si–N": 1}}, "guest's_Bader_charge_e": 0.04, "cell's_moment_μB": 1.0, "guest's_Hirshfeld_moment_μB": 0.94, "highest_filled_level": {"over_the_film's_valence_edge_eV": 2.11, "share_on_the_guest": 0.56}, "lowest_empty_level": {"over_the_film's_valence_edge_eV": 4.08, "share_on_the_guest": 0.3}, "film's_strain_energy_eV": 1.66, "atoms_within_3.6_Å_of_the_guest_xyz": "H 0.01 -0.95 -1.29; N -0.99 0.67 1.56; N -0.75 1.51 -1.16; Si 1.50 -1.31 -0.78; Si -0.72 -1.48 1.43; N 0.99 -1.74 0.87; Si -1.50 1.86 0.39; H -1.45 1.10 -1.80; H -0.54 0.92 2.44; Si 0.77 1.76 -1.95; H -1.15 -0.51 -2.73; N -1.85 -2.42 0.50; N 2.96 -0.30 -1.08; N 2.01 2.41 -0.88; H -2.95 1.66 0.14; Si 3.20 1.26 -0.26; N 1.44 0.51 -3.10"}, "hops": [{"next_site_eV": 1.16, "neighbours_there_Å": "N 1.82, N 1.99, Si 2.09", "guest_moves_Å": 4.8, "film's_largest_move_Å": 1.6, "lesser_sites_passed": 6}, {"top_eV": 2.08, "neighbours_at_the_top_Å": "N 1.79, Si 2.16", "next_site_eV": 0.68, "neighbours_there_Å": "N 1.90, H 1.90, N 2.14, Si 2.15", "guest_moves_Å": 2.4, "film's_largest_move_Å": 1.8, "lesser_sites_passed": 2}, {"top_eV": 2.55, "neighbours_at_the_top_Å": "N 1.93, N 1.96, H 2.00, Si 2.13", "next_site_eV": 1.3, "guest_moves_Å": 5.9, "film's_largest_move_Å": 2.2, "lesser_sites_passed": 9}, {"top_eV": 2.17, "neighbours_at_the_top_Å": "H 1.69, N 2.17, N 2.29", "next_site_eV": 1.0, "neighbours_there_Å": "N 1.79, N 1.98, Si 2.10", "guest_moves_Å": 2.2, "film's_largest_move_Å": 2.0, "lesser_sites_passed": 1}, {"top_eV": 2.54, "neighbours_at_the_top_Å": "N 1.92, N 1.98, Si 2.20", "next_site_eV": 1.46, "neighbours_there_Å": "N 2.08, N 2.11, N 2.14, Si 2.40, Si 2.40, Si 2.42, N 2.47", "guest_moves_Å": 4.7, "film's_largest_move_Å": 2.0, "lesser_sites_passed": 7}, {"top_eV": 2.53, "neighbours_at_the_top_Å": "N 2.03, Si 2.23, N 2.32", "next_site_eV": 1.62, "guest_moves_Å": 3.0, "film's_largest_move_Å": 1.4, "lesser_sites_passed": 4}], "film's_bonds_changed_at_the_end": {"broken": {"Si–N": 2}, "made": {"Si–N": 1}}, "lasting_change_in_the_film_eV": 0.43}}, "cell 3": {"search": "11 paths that a learned potential proposed, 653 pulls (35 of them drawing together atoms of the film that had lost a bond) and 30 bands met 223 sites and 67 converged saddles, in 22,347 force calls, of which the last 4,363 gained little or nothing. It had gone on from a lower site that was found after it first ended.", "r²SCAN": {"lowest_site": {"film's_bonds_changed": {"broken": {"Si–N": 2, "N–H": 1}, "made": {"Si–N": 2, "Si–H": 1}}, "guest's_Bader_charge_e": 0.92, "cell's_moment_μB": 1.0, "guest's_Hirshfeld_moment_μB": 0.95, "lowest_empty_level": {"over_the_film's_valence_edge_eV": 2.14, "share_on_the_guest": 0.55}, "film's_strain_energy_eV": 3.49}, "highest_top": {"distance_from_the_lowest_site_Å": 6.5, "film's_bonds_changed_since_then": "none", "neighbours_Å": "H 1.56, H 1.60, H 1.88, N 1.96, N 2.10, Si 2.31, N 2.43", "guest's_Bader_charge_e": 0.8, "cell's_moment_μB": 1.0, "guest's_Hirshfeld_moment_μB": 1.02, "lowest_empty_level": {"over_the_film's_valence_edge_eV": 1.07, "share_on_the_guest": 0.46}, "film's_strain_energy_eV": 4.38}, "hops": [{"top_eV": 0.99, "neighbours_at_the_top_Å": "N 1.95, N 1.99, N 2.38", "next_site_eV": 0.75, "neighbours_there_Å": "N 1.85, N 2.02, N 2.06", "guest_moves_Å": 3.5, "film's_largest_move_Å": 1.6, "lesser_sites_passed": 3}, {"top_eV": 1.48, "neighbours_at_the_top_Å": "N 2.05, N 2.27, N 2.38, Si 2.49, N 2.54", "next_site_eV": 0.6, "neighbours_there_Å": "N 1.92, N 1.98, N 2.11, N 2.33", "guest_moves_Å": 2.7, "film's_largest_move_Å": 1.0, "lesser_sites_passed": 1}, {"top_eV": 2.0, "neighbours_at_the_top_Å": "H 1.86, N 1.98, N 2.02", "next_site_eV": 0.33, "neighbours_there_Å": "N 1.93, N 1.98, N 2.10, N 2.29", "guest_moves_Å": 0.0, "film's_largest_move_Å": 2.5, "lesser_sites_passed": 5}, {"top_eV": 1.52, "top_is": "the highest point of a pull or a band, as no saddle converged", "neighbours_at_the_top_Å": "H 1.56, N 1.92, N 1.93", "next_site_eV": 0.07, "neighbours_there_Å": "H 1.53, H 1.80, N 1.98, N 2.00, N 2.04", "guest_moves_Å": 3.9, "film's_largest_move_Å": 1.0, "lesser_sites_passed": 2}, {"top_eV": 2.11, "neighbours_at_the_top_Å": "H 1.56, H 1.60, H 1.88, N 1.96, N 2.10, Si 2.31, N 2.43", "next_site_eV": 0.87, "neighbours_there_Å": "H 1.85, N 1.95, N 1.98, N 2.06, N 2.13", "guest_moves_Å": 2.1, "film's_largest_move_Å": 1.9, "lesser_sites_passed": 2}, {"top_eV": 1.26, "top_is": "the highest point of a pull or a band, as no saddle converged", "neighbours_at_the_top_Å": "H 1.71, N 1.93, N 1.99, N 2.16", "next_site_eV": 0.69, "neighbours_there_Å": "H 1.51, H 1.60, N 1.98, N 2.05, N 2.27", "guest_moves_Å": 4.1, "film's_largest_move_Å": 0.9, "lesser_sites_passed": 4}], "film's_bonds_changed_at_the_end": "none", "lasting_change_in_the_film_eV": -0.45}}, "cell 4": {"search": "31 paths that a learned potential proposed, 824 pulls (146 of them drawing together atoms of the film that had lost a bond) and 23 bands met 386 sites and 116 converged saddles, in 34,670 force calls, of which the last 7,225 gained little or nothing. It had gone on from a lower site that was found after it first ended.", "r²SCAN": {"lowest_site": {"film's_bonds_changed": {"broken": {"Si–N": 3, "Si–H": 1}, "made": {"Si–N": 2, "Si–H": 1}}, "guest's_Bader_charge_e": 0.56, "cell's_moment_μB": 1.0, "guest's_Hirshfeld_moment_μB": 1.16, "highest_filled_level": {"over_the_film's_valence_edge_eV": 1.18, "share_on_the_guest": 0.74}, "lowest_empty_level": {"over_the_film's_valence_edge_eV": 3.06, "share_on_the_guest": 0.39}, "film's_strain_energy_eV": 2.07}, "highest_top": {"distance_from_the_lowest_site_Å": 2.3, "film's_bonds_changed_since_then": {"broken": {"Si–N": 1}, "made": {"Si–N": 2}}, "guest's_Bader_charge_e": 0.35, "cell's_moment_μB": 1.0, "guest's_Hirshfeld_moment_μB": 1.39, "highest_filled_level": {"over_the_film's_valence_edge_eV": 1.14, "share_on_the_guest": 0.79}, "lowest_empty_level": {"over_the_film's_valence_edge_eV": 2.19, "share_on_the_guest": 0.34}, "film's_strain_energy_eV": 2.75, "atoms_within_3.6_Å_of_the_guest_xyz": "N 1.68 -1.37 0.18; Si 1.28 1.72 0.42; N -1.41 -1.55 0.71; H 0.01 1.69 -1.55; Si 0.31 -2.29 -0.15; N 0.99 1.78 -1.29; H -1.34 2.51 -0.53; Si -1.20 -1.28 2.48; N 0.37 -0.83 2.96; N -0.30 -2.54 -1.80; H -2.49 0.55 2.01; N 2.95 1.56 0.48; N -2.03 0.14 2.81; H -2.34 -0.41 -2.60; H 1.06 -1.57 3.00; Si -3.13 -1.69 0.11; N 1.05 2.95 1.70"}, "hops": [{"top_eV": 2.58, "next_site_eV": 2.14, "neighbours_there_Å": "N 2.03, N 2.11, Si 2.20, N 2.22, Si 2.37", "guest_moves_Å": 1.8, "film's_largest_move_Å": 1.1, "lesser_sites_passed": 2}, {"top_eV": 3.12, "next_site_eV": 2.0, "guest_moves_Å": 2.4, "film's_largest_move_Å": 1.5, "lesser_sites_passed": 1}, {"top_eV": 2.89, "neighbours_at_the_top_Å": "H 1.57, N 2.11, N 2.16", "next_site_eV": 2.38, "neighbours_there_Å": "H 1.59, N 2.13, N 2.18", "guest_moves_Å": 2.0, "film's_largest_move_Å": 1.1, "lesser_sites_passed": 1}, {"top_eV": 3.07, "neighbours_at_the_top_Å": "H 2.13, N 2.16, N 2.19, Si 2.39", "next_site_eV": 2.23, "neighbours_there_Å": "N 1.87, N 1.97", "guest_moves_Å": 3.9, "film's_largest_move_Å": 1.7, "lesser_sites_passed": 2}, {"top_eV": 3.09, "neighbours_at_the_top_Å": "N 2.01, N 2.14", "next_site_eV": 2.57, "neighbours_there_Å": "N 2.02, N 2.05, N 2.27, Si 2.31, N 2.31, Si 2.39", "guest_moves_Å": 3.1, "film's_largest_move_Å": 1.6, "lesser_sites_passed": 1}], "film's_bonds_changed_at_the_end": "none", "lasting_change_in_the_film_eV": 0.0}}}, "doubts": ["Some of these results are doubtful; see the notes after them."], "notes_on_the_results": {"doubts": ["In the single step over the highest top in cell 3, one of the film's atoms moves 2.1 Å, and the guest only 0.4 Å. That may be what frees the guest, or a lower chain may avoid it.", "At the highest top in cell 4, the state in HSE06 and DD-PBE0 has a moment of about 3 μB, but the structure was found with 1.", "At the highest top in cell 4, the program questions the state or energy in PBEsol, HSE06 and DD-PBE0 (changed_orbitals).", "In cell 4 the guest leaves the film damaged, so a lower way probably exists, which may be a collective one."]}, "run_times": ["further relaxations at one charge, in r²SCAN at the searches' cutoff, in our DFT code, 4 runs (133 atoms): 151 to 180 s each on one H200.", "a stretch of the search for hops, in r²SCAN at the searches' cutoff, in our DFT code, 7 runs (133 atoms): 966 to 2,152 s each on one H200.", "bands that could complete a lower chain, in r²SCAN at the searches' cutoff, in our DFT code, 2 runs (133 atoms): 151 to 161 s each on one H100.", "single points in r²SCAN, with the search for lower states, in our DFT code, 17 runs (132 to 133 atoms): 59 to 1,875 s each on 8 vCPUs (AMD EPYC, AMD EPYC 9755, Intel Xeon).", "single points in r²SCAN, then r²SCAN+rVV10, then PBEsol, with the search for lower states, in our DFT code, 11 runs (133 atoms): 194 to 428 s each on 8 vCPUs (AMD EPYC, AMD EPYC 9755).", "single points in HSE06, then DD-PBE0, with the search for lower states, in our DFT code, 5 runs (133 atoms): 28 to 43 s each on one H200.", "relaxations of the film with the guest taken out, in r²SCAN at the searches' cutoff, in our DFT code, 6 runs (132 atoms): 156 to 1,222 s each on 4 vCPUs (AMD EPYC, AMD EPYC 9755).", "searches for saddles and their ends with a learned potential, and not DFT, 10 runs (133 atoms): 511 to 703 s each on one shared H100.", "saddles from proposed paths, in r²SCAN at the searches' cutoff, in our DFT code, 3 runs (133 atoms): 204 to 973 s each on one H200.", "a stretch of the search for hops, in r²SCAN at the searches' cutoff, in our DFT code, 5 runs (133 atoms): 833 to 4,291 s each on one H100.", "saddles from proposed paths, in r²SCAN at the searches' cutoff, in our DFT code, 2 runs (133 atoms): 147 to 587 s each on one H100.", "single points in HSE06, then DD-PBE0, with the search for lower states, in our DFT code, 6 runs (133 atoms): 32 to 66 s each on one H100."]}